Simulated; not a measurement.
{"formula": "Li6NiBr8", "space_group": "Fm-3m", "property": "magnetic ground state among collinear orders", "method": {"name": "r²SCAN+U (U = 2.4 eV on Ni)", "program": "dft", "known_error": "On oxides and halides with a U in our tests, it told rightly whether a magnet has a net moment or is an antiferromagnet in 158 of 184, missed measured ordered moments by 0.3 μB on average, and gave an order to 10 of 11 that really have none. Its competing phases and elements may have used any of our builds. Put on one zero, their energies agreed within 0.13 meV per atom in nine of ten, but about one magnetic run in fifty ended in another state."}, "notes": ["The moments are spins alone, and a site's is that within a sphere whose radius is about 0.4 of its atom's shortest bond.", "A label such as Br2 counts that element's sites, in the structure's order.", "In our tests on five chlorides and bromides, the gap in r²SCAN with a U was up to 1.5 eV too narrow."], "caution": "Some of these results are doubtful; see the notes after them.", "structure": {"cell": {"a": 10.906}, "sites": [["Li", "24d", 0, 0.25, 0.25], ["Ni", "4a", 0, 0, 0], ["Br", "8c", 0.25, 0.25, 0.25], ["Br", "24e", 0.2374, 0, 0]], "relaxed_in": "r²SCAN+U (U = 2.4 eV on Ni)", "starting_structure": "a calculated one, made by putting other elements into a structure from the Materials Project or the Crystallography Open Database and relaxing it with the learned potential PET-OMat"}, "values": {"magnetic_order": "antiferromagnetic", "kind_of_order_is_decided_in_this_method": true, "net_moment_μB_per_formula_unit": 0.0, "site_moments_μB": {"Ni": [1.65, -1.65], "Br2": [0.04, -0.04]}, "list_of_orders": [{"order": "the ground state's order (spins opposed in 2/3 of the Ni–Ni pairs at 7.71 Å)", "energy_meV_per_magnetic_atom": -3.3}, {"order": "spins opposed in half of the Ni–Ni pairs at 7.71 Å", "energy_meV_per_magnetic_atom": -2.4}, {"order": "parallel spins", "energy_meV_per_magnetic_atom": 0}, {"order": "no moments", "energy_meV_per_magnetic_atom": 2053}]}, "ground_state": {"method": "r²SCAN+U", "program": "dft", "energy_above_hull_meV_per_atom": 8}, "notes_on_the_results": {"notes": ["By their coarse meshes of k-points, the list's energies can be several meV off.", "Spins are opposed in 2/3 of the Ni–Ni pairs at 7.71 Å and in none at 10.91 Å. The spins form alternating (100) layers, 5.5 Å apart. With its spins parallel, the net moment is 2.00 μB per formula unit, which counts the spin outside the spheres too.", "This is the lowest state found from four collinear starts. The list's distances and energies, per Ni, are from rougher runs with fewer k-points, on the structure relaxed from parallel spins. With the full k-points, and relaxed only where that promised a gain, this state lies 3.3 meV per Ni below parallel spins. Relaxing this order promised next to no gain, so its structure is the one to which the parallel start relaxed. In the list, the state at +2053 is a metal."]}}